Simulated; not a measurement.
{"formula": "NaMnCrCl6", "space_group": "P-31c", "property": "magnetic ground state among collinear orders", "method": {"name": "r²SCAN+U (U = 1.7 eV on Mn and 1 eV on Cr)", "program": "dft", "known_error": "On oxides and halides with a U in our tests, it told rightly whether a magnet has a net moment or is an antiferromagnet in 158 of 184, missed measured ordered moments by 0.3 μB on average, and gave an order to 10 of 11 that really have none. Its competing phases and elements may have used any of our builds. Put on one zero, their energies agreed within 0.13 meV per atom in nine of ten, but about one magnetic run in fifty ended in another state."}, "notes": ["The moments are spins alone, and a site's is that within a sphere whose radius is about 0.4 of its atom's shortest bond.", "In our tests on five chlorides and bromides, the gap in r²SCAN with a U was up to 1.5 eV too narrow."], "caution": "Some of these results are doubtful; see the notes after them.", "structure": {"cell": {"a": 6.337, "c": 12.132}, "sites": [["Na", "2b", 0, 0, 0], ["Mn", "2c", "1/3", "2/3", 0.25], ["Cr", "2d", "2/3", "1/3", 0.25], ["Cl", "12i", 0.0206, 0.3707, 0.6372]], "relaxed_in": "r²SCAN+U (U = 1.7 eV on Mn and 1 eV on Cr)", "starting_structure": "a calculated one from the Alexandria database"}, "values": {"magnetic_order": "ferromagnetic", "kind_of_order_is_decided_in_this_method": false, "net_moment_μB_per_formula_unit": 8.0, "magnetisation_T": 0.44, "site_moments_μB": {"Mn": 4.5, "Cr": 2.76}, "list_of_orders": [{"order": "parallel spins", "energy_meV_per_magnetic_atom": 0}, {"order": "spins opposed in none of the Cr–Mn pairs at 3.66 Å and half at 6.07 Å", "energy_meV_per_magnetic_atom": 0.3}, {"order": "spins opposed in none of the Cr–Mn pairs at 3.66 Å and all at 6.07 Å", "energy_meV_per_magnetic_atom": 0.6}, {"order": "spins opposed in 1/3 of the Cr–Mn pairs at 3.66 Å and all at 6.07 Å", "energy_meV_per_magnetic_atom": 1.2}, {"order": "spins opposed in all of the Cr–Mn pairs at 3.66 Å and none at 6.07 Å", "energy_meV_per_magnetic_atom": 3.2}, {"order": "Cr opposed to Mn (spins opposed in all of the Cr–Mn pairs at 3.66 Å and all at 6.07 Å)", "energy_meV_per_magnetic_atom": 3.3}]}, "ground_state": {"method": "r²SCAN+U", "program": "dft", "energy_above_hull_meV_per_atom": 2}, "notes_on_the_results": {"notes": ["By their coarse meshes of k-points, the list's energies can be several meV off.", "The magnetic order is undecided, since the lowest states are too close to rank with confidence. One of them has opposed spins and no net moment, and the values are for another.", "This is the lowest state found from 15 collinear starts. The list's distances and energies, per Mn or Cr atom, are from rougher runs with fewer k-points, on the structure relaxed from parallel spins. With the full k-points, and relaxed only where that promised a gain, the best other state lies 0.3 meV per Mn or Cr atom higher. In the rougher runs, an opposed order at +2.4 meV per Mn or Cr atom has a gap in r²SCAN+U that is 0.08 eV wider than parallel spins'. The list leaves out further states, from +1.3 up."]}}